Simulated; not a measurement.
{"formula": "Sn7SBr12", "space_group": "R-3", "property": "Mössbauer parameters", "of": {"nucleus": "119Sn"}, "method": {"name": "r²SCAN+rVV10", "program": "dft", "known_error": "In our tests its isomer shifts missed 27 measured ones by 0.12 mm/s on average, and its splittings were typically a quarter off, and too large for tin(II)."}, "notes": ["The parameters are for atoms at rest. Velocities are for the γ ray of 23.87 keV. The splitting has the sign of eQVzz, for the excited level's tabulated quadrupole moment Q of −132 mb (Stone, IAEA, INDC(NDS)-0833, 2021). A site's number counts its element's sites in the structure's order.", "The isomer shift is against CaSnO₃ or SnO₂, from the density at the nucleus by a straight line that is fitted to the measured shifts of 27 sites. How well it ranks similar crystals hasn't been tested.", "Spin–orbit coupling is left out, which can move the gradients at and beside Sn. In our tests it moved some heavy elements' by next to nothing, and Bi's in Bi₂Se₃ by over half.", "The remaining notes are on the crystal's structure and ground state.", "The gap of a halide in r²SCAN+rVV10 is typically 25 to 35% too narrow, by our tests."], "structure": {"cell": {"a": 15.024, "c": 10.425}, "sites": [["Sn", "3a", 0, 0, 0], ["Sn", "18f", 0.0513, 0.1793, 0.3364], ["S", "3b", 0, 0, 0.5], ["Br", "18f", 0.0261, 0.592, 0.1579], ["Br", "18f", 0.0455, 0.1793, 0.8323]], "relaxed_in": "r²SCAN+rVV10", "starting_structure": "a calculated one from the Alexandria database"}, "values": {"sites": {"Sn1": {"isomer_shift_mm_per_s": 4.27, "quadrupole_splitting_mm_per_s": 0.1, "Vzz_1e21_V_per_m2": -1.17, "asymmetry": 0, "Vzz_axis": "along c"}, "Sn2": {"isomer_shift_mm_per_s": 4.12, "quadrupole_splitting_mm_per_s": 0.17, "Vzz_1e21_V_per_m2": -2.08, "asymmetry": 0.2, "Vzz_axis": "along its bonds to Br and S"}}, "mean_isomer_shift_mm_per_s": 4.14}, "ground_state": {"method": "r²SCAN+rVV10", "program": "dft", "energy_above_hull_meV_per_atom": 70, "magnetic_order": "none"}, "notes_on_the_results": {"notes": ["By Löwdin's projections, Sn1's valence shell holds 1.98 s and 1.44 p electrons, of which the p orbital along the axis of Vzz holds 0.49 electrons, and the two across it 0.47 each on average; Sn2's valence shell holds 1.95 s and 1.49 p electrons, of which the p orbital along the axis of Vzz holds 0.51 electrons, and the two across it 0.49 each on average. These counts move charge from anions to cations, so they compare only between sites with like neighbours, and to about 0.03 electron. In our tests an imbalance of under 0.2 electron followed the gradient poorly. In a few test crystals an s electron was worth about +3.6 mm/s of shift, and a p electron −0.4."]}, "run_times": {"this_property": ["r²SCAN+rVV10 single point with electric field gradients (20 atoms, 4×4×4 k-mesh): 15 s on 16 vCPUs (Intel Xeon).", "r²SCAN+rVV10 single point (20 atoms, 4×4×4 k-mesh): 21 s on 16 vCPUs (Intel Xeon).", "Together these used 9.6 vCPU-minutes."]}}